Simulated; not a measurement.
{"formula": "Ti2Ni2GeSb", "space_group": "I-42d", "property": "electric field gradients and quadrupole couplings", "method": {"name": "r²SCAN", "program": "our DFT code", "known_error": "In our tests on 74 crystals, 83 quadrupole couplings of various elements lay typically 10% from the measured ones, and within 25% four times in five, though small ones can be far off."}, "notes": ["The gradients are for atoms at rest. Vzz is the tensor's principal value of largest size. A coupling is the size of eQVzz/h, for the isotope's tabulated quadrupole moment Q (Stone, IAEA, INDC(NDS)-0833, 2021).", "Spin–orbit coupling is left out, which can move the gradients at and beside Sb. In our tests it moved some heavy elements' by next to nothing, and Bi's in Bi₂Se₃ by over half.", "The gradient at Ni is less sure than the known error says. In our repeats of gradients over 0.3 × 10²¹ V/m² that passed our other checks, our DFT code's and VASP's sizes differed by over a quarter at 17 of 48 sites of Ni and 12 of 44 of Ir, against 4% of all others."], "caution": "Some of these results are doubtful; see the notes after them.", "values": {"sites": {"Ti": {"Vzz_1e21_V_per_m2": 0.57, "asymmetry": 0.64, "isotope": "49Ti", "quadrupole_coupling_size_MHz": 3.42, "highest_NQR_line_MHz": 0.701}, "Ni": {"Vzz_1e21_V_per_m2": -2.06, "asymmetry": 0.95, "isotope": "61Ni", "quadrupole_coupling_size_MHz": 8.08, "highest_NQR_line_MHz": 4.6}, "Ge": {"Vzz_1e21_V_per_m2": -1.76, "asymmetry": 0.0, "isotope": "73Ge", "quadrupole_coupling_size_MHz": 8.35, "highest_NQR_line_MHz": 1.39}, "Sb": {"Vzz_1e21_V_per_m2": 2.14, "asymmetry": 0.0, "Vzz_axis": "along c", "isotope": "121Sb", "quadrupole_coupling_size_MHz": 28.1, "highest_NQR_line_MHz": 8.44}}}, "structure": {"cell": {"a": 5.778, "c": 11.509}, "sites": [["Ti", "8c", 0, 0, 0.2444], ["Ni", "8d", 0.2396, 0.25, 0.125], ["Ge", "4a", 0, 0, 0], ["Sb", "4b", 0, 0, 0.5]], "relaxed_in": "r²SCAN", "starting_structure": "a guess, made by putting other elements into another crystal's structure, and relaxing or resizing it with learned potentials"}, "ground_state": {"method": "r²SCAN", "program": "our DFT code", "energy_above_hull_meV_per_atom": 39, "magnetic_order": "none"}, "notes_on_the_results": {"notes": ["By Löwdin's projections, Sb's p orbital along the axis of Vzz holds 1.30 electrons, and the two across it 1.30 each on average. These counts move charge from anions to cations, so they compare only between sites with like neighbours, and to about 0.03 electron. In our tests an imbalance of under 0.2 electron followed the gradient poorly.", "At Ti, Ni and Ge, a coarser mesh of k-points may change the gradient by up to a quarter, or by 0.04 × 10²¹ V/m² where it is small.", "Where the asymmetry is near 1, Vzz's sign and axis say little."]}, "run_times": {"this_property": ["Our DFT code, r²SCAN single point with electric field gradients (12 atoms, 972 k-points): 22 s on 16 vCPUs (AMD EPYC).", "Our DFT code, r²SCAN single point with electric field gradients (12 atoms, 432 k-points): 32 s on 4 vCPUs (AMD EPYC).", "Our DFT code, r²SCAN single point (12 atoms, 432 k-points): 60 s on 4 vCPUs (AMD EPYC).", "Together these used 12 vCPU-minutes."]}}